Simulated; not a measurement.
{"series": "dissociative adsorption, as the crystal changes (reaction: Si₂H₆(g) → Si₂H₅* + H*; face: (001)-2×1; cover of the other sites: Cl; site: the two atoms of one dimer)", "what_changes": "the crystal", "about": "These values are gathered from the members' own records, and the series may have further members that aren't given here. A pair of members is compared in the methods that have both. The methods disagree on it if two put it in opposite orders, each by more than any stated margin, and it's otherwise too close to tell if one is within that margin. Signs are counted likewise. A percentage is null where the mean size is within the margin. Agreement between methods doesn't show that they're right.", "quantities": [{"quantity": "the barrier from the lowest earlier minimum on the surface to the saddle, in eV", "methods_and_checks": ["Plane-wave PAW DFT on slabs in the DFT code, with no zero-point terms. A learned potential proposed the structures, r²SCAN+rVV10 converged them, and any other method is a single point on those. This sort of step missed our check against measurements. Against 3 measured activation energies of hydrides' and HCl's sticking on Si(001) and Ge(001), with zero-point terms added and the lowest of our mechanisms for each, r²SCAN+rVV10 was off by 0.33 eV on average (98% of their mean size), and too low in each. On the same structures the error was 0.26 eV (77%) in HSE06-D3(BJ), 0.21 eV (62%) in rev-vdW-DF2, 0.19 eV (57%) in RPBE. An apparent activation energy of sticking is only a rough measure of the saddle's energy from the gas. RPBE has no dispersion term, so can put a state that dispersion binds, as it does a large adsorbed molecule, far too high. The methods' agreement is therefore also counted without it. A value “on a cluster” is a hybrid's on the slab, corrected to the named method on a cluster that is cut from it, and so isn't independent of that hybrid's."], "members": [{"member": "Ge, at the two atoms of one dimer (bare Ge and bare Ge)", "r²SCAN+rVV10": 0.78, "HSE06-D3(BJ)": 0.81, "rev-vdW-DF2": 0.87, "RPBE": 0.6, "ωB97M-V on a cluster": 0.97}, {"member": "Si, at the two atoms of one dimer (bare Si and bare Si)", "r²SCAN+rVV10": 0.26, "CCSD(T) on a cluster": 0.34, "HSE06-D3(BJ)": 0.24, "rev-vdW-DF2": 0.31, "RPBE": 0.34, "ωB97M-V on a cluster": 0.35}], "agreement": {"margin": 0.03, "all methods but RPBE and ωB97M-V on a cluster and CCSD(T) on a cluster": {"on_each_member's_sign": {"agree": 2, "disagree": 0}, "on_each_pair's_order": {"agree": 1, "disagree": 0}}, "all methods": {"on_each_member's_sign": {"agree": 2, "disagree": 0}, "on_each_pair's_order": {"agree": 1, "disagree": 0}}, "HSE06-D3(BJ) against r²SCAN+rVV10": {"on_each_member's_sign": {"agree": 2, "disagree": 0}, "on_each_pair's_order": {"agree": 1, "disagree": 0}, "mean_difference": 0.005, "mean_absolute_difference_as_percent_of_the_mean_size": 4.8, "mean_absolute_difference_in_changes_between_members_as_percent_of_their_mean_size": 9.6}, "rev-vdW-DF2 against r²SCAN+rVV10": {"on_each_member's_sign": {"agree": 2, "disagree": 0}, "on_each_pair's_order": {"agree": 1, "disagree": 0}, "mean_difference": 0.07, "mean_absolute_difference_as_percent_of_the_mean_size": 13.5, "mean_absolute_difference_in_changes_between_members_as_percent_of_their_mean_size": 7.7}, "RPBE against r²SCAN+rVV10": {"on_each_member's_sign": {"agree": 2, "disagree": 0}, "on_each_pair's_order": {"agree": 1, "disagree": 0}, "mean_difference": -0.05, "mean_absolute_difference_as_percent_of_the_mean_size": 25.0, "mean_absolute_difference_in_changes_between_members_as_percent_of_their_mean_size": 50.0}, "ωB97M-V on a cluster against r²SCAN+rVV10": {"on_each_member's_sign": {"agree": 2, "disagree": 0}, "on_each_pair's_order": {"agree": 1, "disagree": 0}, "mean_difference": 0.14, "mean_absolute_difference_as_percent_of_the_mean_size": 26.9, "mean_absolute_difference_in_changes_between_members_as_percent_of_their_mean_size": 19.2}}}, {"quantity": "the largest rise on the whole way from the reactants to the products, any desorption included, in eV", "methods_and_checks": ["Plane-wave PAW DFT on slabs in the DFT code, with no zero-point terms. A learned potential proposed the structures, r²SCAN+rVV10 converged them, and any other method is a single point on those. This sort of step missed our check against measurements. Against 3 measured activation energies of hydrides' and HCl's sticking on Si(001) and Ge(001), with zero-point terms added and the lowest of our mechanisms for each, r²SCAN+rVV10 was off by 0.33 eV on average (98% of their mean size), and too low in each. On the same structures the error was 0.26 eV (77%) in HSE06-D3(BJ), 0.21 eV (62%) in rev-vdW-DF2, 0.19 eV (57%) in RPBE. An apparent activation energy of sticking is only a rough measure of the saddle's energy from the gas. RPBE has no dispersion term, so can put a state that dispersion binds, as it does a large adsorbed molecule, far too high. The methods' agreement is therefore also counted without it. A value “on a cluster” is a hybrid's on the slab, corrected to the named method on a cluster that is cut from it, and so isn't independent of that hybrid's."], "members": [{"member": "Ge, at the two atoms of one dimer (bare Ge and bare Ge)", "r²SCAN+rVV10": 0.78, "HSE06-D3(BJ)": 0.81, "rev-vdW-DF2": 0.87, "RPBE": 0.7, "ωB97M-V on a cluster": 0.97}, {"member": "Si, at the two atoms of one dimer (bare Si and bare Si)", "r²SCAN+rVV10": 0.26, "CCSD(T) on a cluster": 0.34, "HSE06-D3(BJ)": 0.24, "rev-vdW-DF2": 0.31, "RPBE": 0.34, "ωB97M-V on a cluster": 0.35}], "agreement": {"margin": 0.03, "all methods but RPBE and ωB97M-V on a cluster and CCSD(T) on a cluster": {"on_each_member's_sign": {"agree": 2, "disagree": 0}, "on_each_pair's_order": {"agree": 1, "disagree": 0}}, "all methods": {"on_each_member's_sign": {"agree": 2, "disagree": 0}, "on_each_pair's_order": {"agree": 1, "disagree": 0}}, "HSE06-D3(BJ) against r²SCAN+rVV10": {"on_each_member's_sign": {"agree": 2, "disagree": 0}, "on_each_pair's_order": {"agree": 1, "disagree": 0}, "mean_difference": 0.005, "mean_absolute_difference_as_percent_of_the_mean_size": 4.8, "mean_absolute_difference_in_changes_between_members_as_percent_of_their_mean_size": 9.6}, "rev-vdW-DF2 against r²SCAN+rVV10": {"on_each_member's_sign": {"agree": 2, "disagree": 0}, "on_each_pair's_order": {"agree": 1, "disagree": 0}, "mean_difference": 0.07, "mean_absolute_difference_as_percent_of_the_mean_size": 13.5, "mean_absolute_difference_in_changes_between_members_as_percent_of_their_mean_size": 7.7}, "RPBE against r²SCAN+rVV10": {"on_each_member's_sign": {"agree": 2, "disagree": 0}, "on_each_pair's_order": {"agree": 1, "disagree": 0}, "mean_difference": 0.0, "mean_absolute_difference_as_percent_of_the_mean_size": 15.4, "mean_absolute_difference_in_changes_between_members_as_percent_of_their_mean_size": 30.8}, "ωB97M-V on a cluster against r²SCAN+rVV10": {"on_each_member's_sign": {"agree": 2, "disagree": 0}, "on_each_pair's_order": {"agree": 1, "disagree": 0}, "mean_difference": 0.14, "mean_absolute_difference_as_percent_of_the_mean_size": 26.9, "mean_absolute_difference_in_changes_between_members_as_percent_of_their_mean_size": 19.2}}}, {"quantity": "the saddle's energy from the gas, in eV", "methods_and_checks": ["Plane-wave PAW DFT on slabs in the DFT code, with no zero-point terms. A learned potential proposed the structures, r²SCAN+rVV10 converged them, and any other method is a single point on those. This sort of step missed our check against measurements. Against 3 measured activation energies of hydrides' and HCl's sticking on Si(001) and Ge(001), with zero-point terms added and the lowest of our mechanisms for each, r²SCAN+rVV10 was off by 0.33 eV on average (98% of their mean size), and too low in each. On the same structures the error was 0.26 eV (77%) in HSE06-D3(BJ), 0.21 eV (62%) in rev-vdW-DF2, 0.19 eV (57%) in RPBE. An apparent activation energy of sticking is only a rough measure of the saddle's energy from the gas. RPBE has no dispersion term, so can put a state that dispersion binds, as it does a large adsorbed molecule, far too high. The methods' agreement is therefore also counted without it. A value “on a cluster” is a hybrid's on the slab, corrected to the named method on a cluster that is cut from it, and so isn't independent of that hybrid's."], "members": [{"member": "Ge, at the two atoms of one dimer (bare Ge and bare Ge)", "r²SCAN+rVV10": -0.17, "HSE06-D3(BJ)": -0.29, "rev-vdW-DF2": 0.01, "RPBE": 0.7, "ωB97M-V on a cluster": -0.06}, {"member": "Si, at the two atoms of one dimer (bare Si and bare Si)", "r²SCAN+rVV10": -0.44, "CCSD(T) on a cluster": -0.36, "HSE06-D3(BJ)": -0.62, "rev-vdW-DF2": -0.38, "RPBE": 0.33, "ωB97M-V on a cluster": -0.44}], "agreement": {"margin": 0.03, "all methods but RPBE and ωB97M-V on a cluster and CCSD(T) on a cluster": {"on_each_member's_sign": {"agree": 1, "disagree": 0, "too_close_to_tell": 1}, "on_each_pair's_order": {"agree": 1, "disagree": 0}}, "all methods": {"on_each_member's_sign": {"agree": 0, "disagree": 2}, "on_each_pair's_order": {"agree": 1, "disagree": 0}}, "HSE06-D3(BJ) against r²SCAN+rVV10": {"on_each_member's_sign": {"agree": 2, "disagree": 0}, "on_each_pair's_order": {"agree": 1, "disagree": 0}, "mean_difference": -0.15, "mean_absolute_difference_as_percent_of_the_mean_size": 49.2, "mean_absolute_difference_in_changes_between_members_as_percent_of_their_mean_size": 22.2}, "rev-vdW-DF2 against r²SCAN+rVV10": {"on_each_member's_sign": {"agree": 1, "disagree": 0, "too_close_to_tell": 1}, "on_each_pair's_order": {"agree": 1, "disagree": 0}, "mean_difference": 0.12, "mean_absolute_difference_as_percent_of_the_mean_size": 39.3, "mean_absolute_difference_in_changes_between_members_as_percent_of_their_mean_size": 44.4}, "RPBE against r²SCAN+rVV10": {"on_each_member's_sign": {"agree": 0, "disagree": 2}, "on_each_pair's_order": {"agree": 1, "disagree": 0}, "mean_difference": 0.82, "mean_absolute_difference_as_percent_of_the_mean_size": 268.9, "mean_absolute_difference_in_changes_between_members_as_percent_of_their_mean_size": 37.0}, "ωB97M-V on a cluster against r²SCAN+rVV10": {"on_each_member's_sign": {"agree": 2, "disagree": 0}, "on_each_pair's_order": {"agree": 1, "disagree": 0}, "mean_difference": 0.055, "mean_absolute_difference_as_percent_of_the_mean_size": 18.0, "mean_absolute_difference_in_changes_between_members_as_percent_of_their_mean_size": 40.7}}}, {"quantity": "the adsorption energy, in eV", "methods_and_checks": ["Plane-wave PAW DFT on slabs in the DFT code, with no zero-point terms. A learned potential proposed the structures, r²SCAN+rVV10 converged them, and any other method is a single point on those. This sort of step missed our check against measurements. Against 3 measured activation energies of hydrides' and HCl's sticking on Si(001) and Ge(001), with zero-point terms added and the lowest of our mechanisms for each, r²SCAN+rVV10 was off by 0.33 eV on average (98% of their mean size), and too low in each. On the same structures the error was 0.26 eV (77%) in HSE06-D3(BJ), 0.21 eV (62%) in rev-vdW-DF2, 0.19 eV (57%) in RPBE. An apparent activation energy of sticking is only a rough measure of the saddle's energy from the gas. RPBE has no dispersion term, so can put a state that dispersion binds, as it does a large adsorbed molecule, far too high. The methods' agreement is therefore also counted without it. A value “on a cluster” is a hybrid's on the slab, corrected to the named method on a cluster that is cut from it, and so isn't independent of that hybrid's."], "members": [{"member": "Ge, at the two atoms of one dimer (bare Ge and bare Ge)", "r²SCAN+rVV10": -0.95, "HSE06-D3(BJ)": -1.09, "rev-vdW-DF2": -0.86, "RPBE": 0.1, "ωB97M-V on a cluster": -1.03}, {"member": "Si, at the two atoms of one dimer (bare Si and bare Si)", "r²SCAN+rVV10": -0.7, "CCSD(T) on a cluster": -0.7, "HSE06-D3(BJ)": -0.86, "rev-vdW-DF2": -0.69, "RPBE": -0.01, "ωB97M-V on a cluster": -0.79}], "agreement": {"margin": 0.03, "all methods but RPBE and ωB97M-V on a cluster and CCSD(T) on a cluster": {"on_each_member's_sign": {"agree": 2, "disagree": 0}, "on_each_pair's_order": {"agree": 1, "disagree": 0}}, "all methods": {"on_each_member's_sign": {"agree": 0, "disagree": 1, "too_close_to_tell": 1}, "on_each_pair's_order": {"agree": 0, "disagree": 1}}, "HSE06-D3(BJ) against r²SCAN+rVV10": {"on_each_member's_sign": {"agree": 2, "disagree": 0}, "on_each_pair's_order": {"agree": 1, "disagree": 0}, "mean_difference": -0.15, "mean_absolute_difference_as_percent_of_the_mean_size": 18.2, "mean_absolute_difference_in_changes_between_members_as_percent_of_their_mean_size": 8.0}, "rev-vdW-DF2 against r²SCAN+rVV10": {"on_each_member's_sign": {"agree": 2, "disagree": 0}, "on_each_pair's_order": {"agree": 1, "disagree": 0}, "mean_difference": 0.05, "mean_absolute_difference_as_percent_of_the_mean_size": 6.1, "mean_absolute_difference_in_changes_between_members_as_percent_of_their_mean_size": 32.0}, "RPBE against r²SCAN+rVV10": {"on_each_member's_sign": {"agree": 0, "disagree": 1, "too_close_to_tell": 1}, "on_each_pair's_order": {"agree": 0, "disagree": 1}, "mean_difference": 0.87, "mean_absolute_difference_as_percent_of_the_mean_size": 105.5, "mean_absolute_difference_in_changes_between_members_as_percent_of_their_mean_size": 144.0}, "ωB97M-V on a cluster against r²SCAN+rVV10": {"on_each_member's_sign": {"agree": 2, "disagree": 0}, "on_each_pair's_order": {"agree": 1, "disagree": 0}, "mean_difference": -0.085, "mean_absolute_difference_as_percent_of_the_mean_size": 10.3, "mean_absolute_difference_in_changes_between_members_as_percent_of_their_mean_size": 4.0}}}, {"quantity": "the reaction energy, in eV", "methods_and_checks": ["Plane-wave PAW DFT on slabs in the DFT code, with no zero-point terms. A learned potential proposed the structures, r²SCAN+rVV10 converged them, and any other method is a single point on those. This sort of step missed our check against measurements. Against 3 measured activation energies of hydrides' and HCl's sticking on Si(001) and Ge(001), with zero-point terms added and the lowest of our mechanisms for each, r²SCAN+rVV10 was off by 0.33 eV on average (98% of their mean size), and too low in each. On the same structures the error was 0.26 eV (77%) in HSE06-D3(BJ), 0.21 eV (62%) in rev-vdW-DF2, 0.19 eV (57%) in RPBE. An apparent activation energy of sticking is only a rough measure of the saddle's energy from the gas. RPBE has no dispersion term, so can put a state that dispersion binds, as it does a large adsorbed molecule, far too high. The methods' agreement is therefore also counted without it. A value “on a cluster” is a hybrid's on the slab, corrected to the named method on a cluster that is cut from it, and so isn't independent of that hybrid's."], "members": [{"member": "Ge, at the two atoms of one dimer (bare Ge and bare Ge)", "r²SCAN+rVV10": -1.94, "HSE06-D3(BJ)": -2.08, "rev-vdW-DF2": -1.52, "RPBE": -0.88}, {"member": "Si, at the two atoms of one dimer (bare Si and bare Si)", "r²SCAN+rVV10": -2.59, "HSE06-D3(BJ)": -2.74, "rev-vdW-DF2": -2.38, "RPBE": -1.66}], "agreement": {"margin": 0.03, "all methods but RPBE": {"on_each_member's_sign": {"agree": 2, "disagree": 0}, "on_each_pair's_order": {"agree": 1, "disagree": 0}}, "all methods": {"on_each_member's_sign": {"agree": 2, "disagree": 0}, "on_each_pair's_order": {"agree": 1, "disagree": 0}}, "HSE06-D3(BJ) against r²SCAN+rVV10": {"on_each_member's_sign": {"agree": 2, "disagree": 0}, "on_each_pair's_order": {"agree": 1, "disagree": 0}, "mean_difference": -0.145, "mean_absolute_difference_as_percent_of_the_mean_size": 6.4, "mean_absolute_difference_in_changes_between_members_as_percent_of_their_mean_size": 1.5}, "rev-vdW-DF2 against r²SCAN+rVV10": {"on_each_member's_sign": {"agree": 2, "disagree": 0}, "on_each_pair's_order": {"agree": 1, "disagree": 0}, "mean_difference": 0.315, "mean_absolute_difference_as_percent_of_the_mean_size": 13.9, "mean_absolute_difference_in_changes_between_members_as_percent_of_their_mean_size": 32.3}, "RPBE against r²SCAN+rVV10": {"on_each_member's_sign": {"agree": 2, "disagree": 0}, "on_each_pair's_order": {"agree": 1, "disagree": 0}, "mean_difference": 0.995, "mean_absolute_difference_as_percent_of_the_mean_size": 43.9, "mean_absolute_difference_in_changes_between_members_as_percent_of_their_mean_size": 20.0}}}]}